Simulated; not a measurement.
{"formula": "BaMg2Al", "space_group": "Cmcm", "property": "Bader charges", "method": {"name": "r²SCAN, with Bader's analysis of the density", "program": "our DFT code", "known_error": "In our tests on over 100 crystals, our DFT code's and VASP's mean charges of an element differed by 0.01 e in the median, and by about 0.3 e at most, in perchlorates, where our DFT code's match a calculation with all the electrons."}, "notes": ["A Bader charge is not an oxidation state: in a salt it's usually smaller, and in an alloy it also counts how the atoms share the space.", "Our own script averages the atoms' charges, and gives any maximum of the density on a bond between two like atoms of a non-metal or metalloid to those atoms.", "Electrons between the atoms, as in an electride, count as an atom's unless the density has a maximum there."], "values": {"mean_charges_e": {"Ba": 1.09, "Mg": 0.87, "Al": -2.83}, "mean_basin_volumes_Å3": {"Ba": 33.1, "Mg": 17.9, "Al": 53.5}}, "structure": {"cell": {"a": 4.752, "b": 12.696, "c": 8.125}, "sites": [["Ba", "4c", 0, 0.0567, 0.25], ["Mg", "8f", 0, 0.3334, 0.0614], ["Al", "4c", 0, 0.7773, 0.25]], "relaxed_in": "r²SCAN", "starting_structure": "a calculated one from the Alexandria database"}, "ground_state": {"method": "r²SCAN", "program": "our DFT code", "energy_above_hull_meV_per_atom": 44, "magnetic_order": "none"}, "run_times": {"this_property": ["Our DFT code, r²SCAN single point with Bader charges (8 atoms, 384 k-points): 20 s on 4 vCPUs (AMD EPYC)."]}}